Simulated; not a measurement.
{"material": "an amorphous solid of 53.5% N, 46.5% Si by atoms, at 2.68 g/cm³", "nominal_atomic_percent": {"N": 53.5, "Si": 46.5}, "how_its_cells_were_made": "Learned potentials (NEPs) cooled 6 melts of about 101 atoms (starting temperature 4300 to 5100 K) at 7.7 to 30 K/ps, at the stated density. Of several coolings of each, the amorphous one of lowest energy was annealed by the learned potential PET-MAD. The amorphous ones were 4 from NEP89 and 2 from the NEP fitted to PBEsol. VASP, in r²SCAN+rVV10 without spin, then relaxed each glass's atoms at 0 K. Springs hindered gas molecules from forming while it was hot. The density is an input. So fast a quench leaves far more dangling bonds than a real film has, and the composition may really crystallise or unmix.", "cell": "Number 2 of 6. One cell's values scatter about the glass's.", "atoms_in_the_cell": {"N": 54, "Si": 47}, "structure": {"method": "A learned potential's quench, last relaxed in r²SCAN+rVV10 by our DFT code.", "cubic_cell_side_angstrom": 10.876, "positions_angstrom": {"N": [[2.91, 1.84, 3.71], [6.34, 0.85, 6.09], [10.83, 10.59, 1.08], [7.74, 6.29, 1.73], [4.73, 5.78, 1.54], [1.22, 0.53, 5.41], [5.07, 3.02, 4.71], [1.14, 4.16, 9.86], [1.97, 3.49, 5.52], [0.54, 8.46, 7.88], [7.88, 8.04, 4.02], [7.3, 3.5, 6.38], [10.16, 7.71, 2.01], [4.66, 9.04, 9.81], [7.32, 6.45, 6.3], [1.98, 6.55, 1.7], [2.51, 8.82, 6.42], [4.86, 5.1, 6.22], [8.27, 4.64, 10.47], [7.57, 2.27, 8.91], [10.37, 1.93, 10.25], [6.16, 5.66, 3.9], [6.56, 4.93, 8.52], [9.22, 6.9, 8.47], [4.14, 6.7, 8.14], [8.18, 9.15, 6.56], [4.86, 7.61, 5.36], [2.51, 10.74, 8.77], [1.58, 10.14, 3.27], [2.53, 1.02, 1.23], [3.61, 1.64, 6.73], [10.77, 8.55, 5.13], [3.16, 2.36, 9.66], [7.05, 10.54, 8.57], [8.3, 9.28, 1.31], [0.51, 5.08, 3.56], [7.73, 2.02, 4.08], [6.5, 3.63, 1.92], [2.68, 3.78, 1.42], [8.82, 1.21, 6.66], [2.4, 9.29, 0.52], [0.38, 2.36, 2.22], [0.72, 7.06, 10.28], [6.6, 7.78, 8.59], [8.61, 1.4, 1.58], [9.52, 10.6, 4.42], [9.67, 3.81, 8.12], [4.03, 10.5, 4.9], [3.34, 5.08, 3.85], [9.08, 3.94, 2.49], [10.33, 2.61, 4.87], [4.93, 9.77, 7.16], [2.05, 6.37, 5.9], [1.0, 2.16, 7.72]], "Si": [[6.52, 4.95, 6.81], [0.33, 10.18, 4.52], [8.88, 5.06, 1.17], [4.74, 0.38, 6.33], [5.81, 9.31, 8.58], [8.43, 2.73, 7.47], [9.28, 5.23, 9.12], [7.71, 0.74, 9.74], [6.56, 2.37, 5.28], [9.94, 9.14, 0.71], [3.47, 7.8, 9.28], [8.39, 7.83, 2.31], [2.57, 0.27, 4.28], [2.71, 3.85, 10.48], [5.58, 3.07, 0.5], [3.43, 2.59, 5.21], [5.67, 6.36, 9.0], [0.08, 2.9, 9.04], [0.2, 5.45, 10.43], [7.91, 7.6, 7.48], [4.88, 4.72, 4.55], [6.57, 7.07, 4.86], [7.89, 2.67, 2.49], [0.82, 2.19, 5.95], [3.45, 10.19, 10.22], [10.53, 3.51, 3.33], [2.1, 9.23, 8.06], [3.18, 5.31, 2.16], [7.02, 3.67, 9.74], [9.11, 1.35, 4.91], [3.85, 1.39, 0.12], [2.56, 1.53, 8.21], [2.11, 2.34, 2.24], [10.28, 1.43, 0.96], [10.47, 7.96, 9.25], [0.31, 6.29, 2.19], [7.49, 0.04, 1.14], [4.1, 9.05, 5.81], [7.59, 10.83, 6.94], [1.08, 7.87, 6.23], [6.31, 5.38, 2.23], [1.61, 10.44, 1.55], [1.84, 5.04, 4.77], [9.02, 9.0, 5.03], [4.62, 5.22, 10.75], [3.87, 6.5, 6.43], [2.18, 7.58, 0.26]]}}, "density": {"method": "It's an input.", "g_per_cm3": 2.68}, "pressure": {"method": "The static pressure at that density, in r²SCAN+rVV10 by our DFT code.", "known_error": "It was within 1.5 GPa of VASP's in 19 films. It depends on the quench, and isn't a prediction of a deposited film's stress.", "gpa": -5.6}, "thermal_conductivity": {"method": "Calculated by the harmonic theory of Allen and Feldman, in r²SCAN+rVV10 without spin, by our plane-wave PAW DFT code. That relaxed the cell's atoms again at its volume, to 0.003 eV/Å, and found its force constants by perturbation theory, at 500 eV and the k-point (¼, ¼, ¼). They were interpolated to 4×4×4 wavevectors, with the long-ranged forces of the Born charges. A mode's diffusivity sums its couplings to the others by the heat flux, and we gave that sum's delta function a Gaussian's standard deviation of 1.7 meV, which is four spacings of the lower half of the modes. The modes have Bose–Einstein statistics, and the structure is frozen at every temperature. Anharmonicity, the long free paths of sound waves, any electrons' heat and a film's interfaces are left out.", "known_error": "It failed its check, and can read far too low. For 17 films of silicon nitride, silicon and carbon at room temperature, it gave a median 0.7 of the measured value, and 0.4 to 1.0 for eight in ten. It told them apart no better than one constant does. Hydrogenated silicon came out at a third of the measured value, and a bulk diamond-like carbon at under a tenth. Three carbon films read 0.8 to 1.5 at room temperature, and 0.4 to 0.9 at 100 K.", "cautions": ["Some of these results are doubtful; see the notes after them."], "at_300_k_w_per_m_k": 1.19, "along_x_y_and_z_at_300_k_w_per_m_k": [1.13, 1.31, 1.12], "by_temperature_w_per_m_k": {"100 K": 0.444, "150 K": 0.713, "200 K": 0.919, "250 K": 1.07, "300 K": 1.19, "400 K": 1.34, "500 K": 1.43, "600 K": 1.48}, "notes_on_the_results": {"cautions": ["In this cell, halving or doubling the Gaussian changes the value at 100 K by 19%."]}}, "dielectric_response": {"method": "Perturbation theory in r²SCAN+rVV10 by our DFT code, on a shifted 2×2×2 mesh, with the ions' part from the harmonic modes at Γ. One soft mode can dominate that part in a cell.", "known_error": "These weren't checked against measurements, and defect levels in a quenched cell's gap can inflate them. In 16 cells the electronic constant was a median 7% above that of a method in VASP, and the static one 11%.", "electronic_dielectric_constant": 4.63, "static_dielectric_constant": 8.42, "mean_born_charges_e": {"N": -2.57, "Si": 2.95}}, "run_times": ["r²SCAN+rVV10 relaxation, perturbation theory with a field and Allen–Feldman sums in our DFT code (101 atoms): 734 s on 16 vCPUs (AMD EPYC)."]}